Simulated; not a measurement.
{"formula": "TlV2WO8", "space_group": "C2/m", "property": "magnetic ground state among collinear orders", "method": {"name": "r²SCAN+U (U = 1 eV on V and 3 eV on W)", "program": "dft", "known_error": "On oxides and halides with a U in our tests, it told rightly whether a magnet has a net moment or is an antiferromagnet in 158 of 184, missed measured ordered moments by 0.3 μB on average, and gave an order to 10 of 11 that really have none. Its competing phases and elements may have used any of our builds. Put on one zero, their energies agreed within 0.13 meV per atom in nine of ten, but about one magnetic run in fifty ended in another state."}, "notes": ["The moments are spins alone, and a site's is that within a sphere whose radius is about 0.4 of its atom's shortest bond. That holds only a third to three quarters of a 4d or 5d ion's spin.", "A label such as O1 counts that element's sites, in the structure's order.", "The values with spin–orbit coupling rest on a further run, with no atom moved and the spins started along c. All the others leave it out.", "The polarisation is averaged over about 0.1 eV.", "The magnetic orders were compared without spin–orbit coupling, which is strong on W, and can change which is lowest.", "A U can give moments to a compound with one d electron that really has none, as it does the metal SrVO₃, and VO₂, whose ions really pair.", "With a U, an order of the d orbitals can distort a crystal far more than it really does."], "caution": "Some of these results are doubtful; see the notes after them.", "values": {"magnetic_order": "ferromagnetic", "kind_of_order_is_decided_in_this_method": false, "net_moment_μB_per_formula_unit": 1.0, "magnetisation_T": 0.057, "site_moments_μB": {"V": 0.18, "W": 0.34, "O1": -0.05}, "spin_polarisation_at_fermi_level_percent": 100, "whole_band_gap_of_the_insulating_spin_eV": 2.97, "with_spin_orbit": {"sizes_of_spin_moments_μB": {"V": 0.18, "W": 0.33}, "net_spin_moment_μB_per_formula_unit": 0.98}, "without_it_on_the_same_k_points": {"sizes_of_spin_moments_μB": {"V": 0.18, "W": 0.34}, "net_spin_moment_μB_per_formula_unit": 1.0}, "list_of_orders": [{"order": "parallel spins", "energy_meV_per_magnetic_atom": 0}, {"order": "spins opposed in all of the V–V pairs at 5.12 Å and none of the W–W pairs at 5.41 Å", "energy_meV_per_magnetic_atom": 0.1}, {"order": "spins opposed in half of the W–W pairs at 5.41 Å (0.1 μB on V)", "energy_meV_per_magnetic_atom": 8.2}]}, "structure": {"cell": {"a": 9.257, "b": 5.609, "c": 7.838, "beta": 92.25}, "sites": [["Tl", "2a", 0, 0, 0], ["V", "4i", 0.3556, 0, 0.7147], ["W", "2c", 0, 0, 0.5], ["O", "4i", 0.1981, 0, 0.5877], ["O", "4i", 0.3197, 0, 0.9146], ["O", "8j", 0.0459, 0.2394, 0.3335]], "relaxed_in": "r²SCAN+U (U = 1 eV on V and 3 eV on W)", "starting_structure": "a calculated one from the Alexandria database"}, "ground_state": {"method": "r²SCAN+U", "program": "dft", "energy_above_hull_meV_per_atom": 53}, "notes_on_the_results": {"notes": ["By their coarse meshes of k-points, the list's energies can be several meV off.", "The crystal's relaxation moved far from the starting structure.", "The crystal's relaxation began in space group P-3m1 with 12 atoms in the primitive cell, and didn't keep that symmetry.", "The magnetic order is undecided, since the lowest states are too close to rank with confidence. One of them has opposed spins and no net moment, and the values are for another. The pairs that O bridges at over 140° are V–O–W at 3.56 Å (148°) and 3.64 Å (166°).", "This is the lowest state found from 15 collinear starts. The list's distances and energies, per V or W atom, are from rougher runs with fewer k-points, on the structure relaxed from parallel spins. The gap depends on the order: in r²SCAN+U and on the same k-points, another state, with opposed spins and no net moment, has a gap of 0.65 eV. The list leaves out further states, from +40 up.", "The electrons with a U may settle in several states, and this is the lowest that a search found in this cell. The orbitals with a U have less symmetry than the starting structure, and the atoms were free to follow. A run that starts from free atoms' orbitals, with high parallel spins, ends instead in another metallic state. That lies 3 meV per atom above the lowest state that a search of the orbitals finds, with both on a starting guess that a learned potential had relaxed and DFT hadn't.", "The ground state's Fermi level lies about 0.7 eV above a gap of about 1.9 eV, with 1 electron between them for every 12 atoms. It is a half-metal, with its gap in the minority spin.", "The crystal comes out as a metal with its U, which suits insulators: a U favours moments, and an order of charges or orbitals that would open a gap can be missed."]}}